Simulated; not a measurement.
{"fragment": "MoOI3", "formula": "MoOI3", "face": "tetragonal MoSi₂(112)", "about": "Part of a network of reactions for the thermal atomic layer deposition of MoSi2 on itself. The slab was cut from the crystal at rev-vdW-DF2's lattice (a = 3.215, c = 7.867 Å), and is 8.3 Å thick, with its lowest 57% of atoms held and Si outermost. In rev-vdW-DF2 it had the lowest surface energy of 19 endings of 9 low-index faces that aren't polar, each in its smallest cell, at chemical potentials midway between those of the film's equilibria with its two neighbouring solids. In rev-vdW-DF2's tests of this slab with Cl, CO and an adatom, a finer k-mesh than the energies' moved an energy of adsorption by up to 0.02 eV (1.8%), a wider cell (where the site was the same) by 0.03 eV (2.3%), and more held layers by 0.09 eV (7.4%), where the percentages are of those energies' mean size. Its outer atoms shift off their symmetric places, in patterns that lie within 0.02 eV a cell of one another. The film is taken to be this form of the crystal, though it may grow in another, or be amorphous.", "method": "Plane-wave PAW DFT. rev-vdW-DF2 made the structures and vibrations, from starts that learned potentials proposed, and r²SCAN+rVV10, optB88-vdW and RPBE are single points on those structures. optB88-vdW is close kin to rev-vdW-DF2, so their agreement shows little, and RPBE has no dispersion, so it binds large fragments too weakly. A star marks what is adsorbed. Each fragment is alone in its cell on a clean face, where a film that grows is crowded and rough. Energies are electronic, with no zero-point energy unless they say so. The slab is Mo24Si60, with its lowest 48 atoms held, in a cell of 1.24 nm² by 25 Å, with a dipole correction. Its k-mesh is 2×2 shifted for structures and 3×3 for energies, which are extrapolated from a Gaussian smearing of 0.2 eV. Each energy had a search for lower electronic states. rev-vdW-DF2's also tested for a magnet, and the other methods have spin only where it found one. Free molecules and solids were relaxed in rev-vdW-DF2 too, in cells and meshes of their own, and each method has one cutoff for them and the slab. Atoms count as bonded within 1.22 times the sum of their covalent radii plus 0.1 Å, and hollows of different stacking aren't told apart. Wavenumbers are with the slab held still, so by the reduced mass the stretch of a bond to one of its atoms is too low, by up to about half where that atom is much the lighter.", "search": "The learned potential PET-MAD relaxed 112 starts, which were made by docking it at random sites. It then tried 96 changes to the lowest. Another learned potential relaxed 144 more starts. DFT relaxed 4 of the proposed structures.", "known_errors": ["Against 9 binding energies of H, O and small molecules on Ru, Rh and Ir, derived from measurements, the mean absolute error was 0.33 eV (29% of the mean size) in rev-vdW-DF2, 0.49 (43%) in r²SCAN+rVV10, 0.33 (29%) in optB88-vdW and 0.29 (25%) in RPBE. In rev-vdW-DF2, all of them were too strong. RPBE's error is mostly that of NH₃ and two alkanes, which it binds too weakly or not at all. In rev-vdW-DF2, 7 differences between them of over 0.2 eV (0.61 on average) were 25% off, and 100% had the right sign. So rev-vdW-DF2 missed our pass mark (0.2 eV and 25%, with differences under 50% off and 85% right in sign). Trends between faces are barely tested. No measured case had a halogen, a precursor or a large ligand, or was on Mo or a compound.", "In all 26 whole reactions that were checked against tabulated enthalpies (of metal halides, carbonyls and RuO₄), all four methods put the way from the gaseous precursor to the film too far uphill, by a mean 1.6 to 1.9 eV a molecule (47% to 57% of the mean size). Their spread doesn't show this error, and how it's shared among the steps is unknown.", "A random 75 early fragments were searched again, about three times as hard and from another seed. In rev-vdW-DF2 that found a state over 0.1 eV lower (3% of a mean formation energy) in 6 of them, by at most 0.8 eV. The larger ones among them had had about 50 to 65 starts on PET-MAD, where later ones have 112."], "first_starts_that_became_something_else_on_PET-MAD": {"MoOI2* + I*": 29, "MoOI* + 2 I*": 7, "MoO* + 3 I*": 3, "MoI2* + I* + O*": 2}, "adsorption_energy_eV": {"reaction": "MoOI3(g) → MoOI3*", "unpaired_electrons_in_the_gas": 1, "rev-vdW-DF2": -4.04, "r²SCAN+rVV10": -4.38, "optB88-vdW": -3.95, "RPBE": -2.19, "range": "2.19 eV, 60% of their mean size (0.43 eV without RPBE)", "signs": "agree"}, "formation_energy_eV": {"reaction": "Mo(solid) + 3 HI(g) + H2O(g) → MoOI3* + 2.5 H2(g)", "rev-vdW-DF2": -4.78, "r²SCAN+rVV10": -5.21, "optB88-vdW": -5.02, "RPBE": -3.16, "range": "2.05 eV, 45% of their mean size (0.43 eV without RPBE)", "signs": "agree"}, "desorption": {"about": "Whole, by detailed balance with an ideal gas, assuming that every collision sticks with no barrier, on 15 sites a nm². It may react sooner. The adsorbate's atoms vibrate harmonically on a rigid slab, with imaginary modes and those under 50 cm⁻¹ raised to that, which understates the entropy of what is loosely bound.", "°C": [200, 300, 400], "rev-vdW-DF2_zero_point_change_on_adsorbing_eV": 0.01, "free_energy_of_adsorption_at_10_Pa_eV": {"rev-vdW-DF2": [-2.47, -2.16, -1.85], "r²SCAN+rVV10": [-2.81, -2.5, -2.19], "optB88-vdW": [-2.39, -2.07, -1.76], "RPBE": [-0.62, -0.31, 0.0]}, "log10_rate_constant_per_s": {"rev-vdW-DF2": [-22.8, -15.5, -10.3], "r²SCAN+rVV10": [-26.4, -18.5, -12.9], "optB88-vdW": [-21.8, -14.7, -9.7], "RPBE": [-3.1, 0.8, 3.5], "range": [23.3, 19.3, 16.4], "range_without_RPBE": [4.6, 3.8, 3.2]}}, "in_rev-vdW-DF2": {"bonded": "Mo to 2 Mo and 5 Si; I to 1 Si (×2); I to 2 Si; O to 1 Mo and 2 Si", "bonds_to_the_slab_Å": {"Mo1–Si(s)": [2.51, 2.56, 2.59, 2.62, 2.8], "Mo1–Mo(s)": [3.22, 3.24], "I2–Si(s)": [2.66], "I3–Si(s)": [2.87, 3.13], "I4–Si(s)": [2.62], "O5–Si(s)": [1.74, 1.81], "O5–Mo(s)": [2.44]}, "own_bonds_Å": {"Mo1–I2": 2.97, "Mo1–I3": 2.92, "Mo1–I4": 2.97, "Mo1–O5": 2.38}, "bader_charge_e": -2.07, "bader_charges_e": {"Mo1": 0.52, "I2": -0.37, "I3": -0.32, "I4": -0.36, "O5": -1.54}, "work_function_eV": {"clean": 4.58, "with_it": 4.74}, "d_band_centre_of_the_bonded_atoms_when_clean_eV": -0.28, "largest_move_of_a_slab_atom_Å": 0.55, "wavenumbers_cm-1": "32 39 44 57 58 82 100 111 114 179 196 217 244 389 530", "structure_Å": "Mo1 0.00 0.00 0.82; I2 -1.74 1.45 2.74; I3 2.30 0.74 2.47; I4 0.18 -2.30 2.68; O5 -2.27 -0.63 0.48; Si(s) -0.01 0.01 -1.74; Mo(s) 2.40 -0.80 -1.18; Mo(s) -0.84 2.42 -1.17; Si(s) 1.48 1.60 -0.43; Si(s) -1.42 -1.72 -0.55; Si(s) 0.87 -2.34 0.15; Si(s) -2.48 1.16 0.21; Si(s) 3.81 1.08 0.05; Mo(s) -4.05 -0.80 -1.18"}, "doubts": ["Some of these results are doubtful; see the notes after them."], "notes_on_the_results": {"doubts": ["In DFT 1 of its 4 starts didn't stay whole, and the lowest of those became MoOI2* + I*, so this minimum may be a high and short-lived one, whose energy is no guide to how strongly the face binds it."]}, "run_times": ["a search for a fragment's poses with the learned potential PET-MAD (89 atoms): 833 s on 16 vCPUs (Intel Xeon).", "relaxations with a learned potential, and not DFT (89 atoms): 18 s on one shared H100.", "rev-vdW-DF2 relaxation of a slab, 5 runs (84 to 89 atoms): 23 to 620 s each on 16 vCPUs (AMD EPYC, Intel Xeon).", "rev-vdW-DF2 single point on a slab, with a search for lower electronic states, 3 runs (84 to 89 atoms): 16 to 926 s each on 16 vCPUs (AMD EPYC, Intel Xeon).", "r²SCAN+rVV10 single point on a slab, with a search for lower electronic states, 2 runs (84 to 89 atoms): 92 to 103 s each on 16 vCPUs (AMD EPYC).", "optB88-vdW single point on a slab, with a search for lower electronic states, 2 runs (84 to 89 atoms): 29 to 46 s each on 16 vCPUs (AMD EPYC, Intel Xeon).", "RPBE single point on a slab, with a search for lower electronic states, 2 runs (84 to 89 atoms): 33 to 41 s each on 16 vCPUs (AMD EPYC).", "rev-vdW-DF2 force constants of an adsorbate by finite differences in the DFT code (89 atoms): 657 s on 16 vCPUs (Intel Xeon)."]}